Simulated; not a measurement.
{"formula": "Cu2Au2In", "space_group": "C2/m", "property": "Mössbauer parameters", "of": {"nucleus": "197Au"}, "method": {"name": "r²SCAN", "program": "dft", "known_error": "Those of linear gold(I) were 11 to 38% too small, and those of square-planar gold(III) up to 1.9 mm/s off, most of all where the measured one is near zero."}, "notes": ["Spin–orbit coupling is left out, which can move the gradients at and beside Au and In. In our tests it moved some heavy elements' by next to nothing, and Bi's in Bi₂Se₃ by over half."], "structure": {"cell": {"a": 9.003, "b": 3.996, "c": 6.239, "beta": 134.88}, "sites": [["Cu", "4i", 0.4012, 0, 0.2123], ["Au", "4i", 0.2018, 0, 0.6188], ["In", "2a", 0, 0, 0]], "relaxed_in": "r²SCAN", "starting_structure": "a calculated one from the Alexandria database"}, "values": {"sites": {"Au": {"isomer_shift_mm_per_s": null, "quadrupole_splitting_mm_per_s": -0.56, "Vzz_1e21_V_per_m2": -5.15, "asymmetry": 0.41, "Vzz_axis": "along a"}}}, "ground_state": {"method": "r²SCAN", "program": "dft", "energy_above_hull_meV_per_atom": 65, "magnetic_order": "none"}, "notes_on_the_results": {"notes": ["The parameters are for atoms at rest. Velocities are for the γ ray of 77.3 keV. The splitting has the sign of eQVzz, for the ground level's tabulated quadrupole moment Q of +547 mb (Stone, IAEA, INDC(NDS)-0833, 2021).", "At Au the isomer shift comes out as +1.66 mm/s.", "By Löwdin's projections in the DFT code, Au's d orbitals hold 9.71 electrons, and dxy + dx²−y² − (dxz + dyz)/2 − dz² is −0.02, with z along the axis of Vzz. These counts move charge from anions to cations, so they compare only between sites with like neighbours, and to about 0.03 electron. A positive imbalance makes Vzz more positive, but uneven p orbitals, which aren't counted, often outweigh it.", "The isomer shift is against a source in Pt, from the density at the nucleus by a straight line that is fitted to the measured shifts of 12 sites. It misses those by nearly a fifth of their range, so the shift isn't given as a value."]}, "run_times": {"this_property": ["r²SCAN single point with electric field gradients (5 atoms, 5,324 k-points): 53 s on 16 vCPUs (Intel Xeon).", "r²SCAN single point with electric field gradients on a coarser k-mesh as a check (5 atoms, 2,400 k-points): 70 s on 4 vCPUs (Intel Xeon).", "r²SCAN single point (5 atoms, 1,215 k-points): 45 s on 4 vCPUs (AMD EPYC).", "Together these used 22 vCPU-minutes."]}}